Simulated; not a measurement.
{"formula": "TaWO4", "space_group": "Cmmm", "property": "altermagnetism and spin splitting", "method": {"name": "r²SCAN+U (U = 3 eV on W)", "program": "dft", "known_error": "Its classing of a given order agreed with a second analysis for all 137 antiferromagnets in our tests, so it is as sure as the calculated order and structure."}, "notes": ["The values leave out spin–orbit coupling.", "The remaining notes are on the crystal's structure and ground state.", "The gap in r²SCAN+U may be too narrow, but a U on Mo or W can also open a gap in a crystal that is really a metal.", "The magnetic orders were compared without spin–orbit coupling, which is strong on W, and can change which is lowest.", "r²SCAN+U can choose the wrong magnetic order, or give one to a crystal that really has none."], "caution": "The crystal's structure or ground state is in some doubt; see the notes after the results.", "values": {"is_altermagnet": false, "largest_spin_moment_within_a_sphere_μB": 1.46}, "structure": {"cell": {"a": 6.777, "b": 6.823, "c": 3.116}, "sites": [["Ta", "2a", 0, 0, 0], ["W", "2c", 0.5, 0, 0.5], ["O", "4g", 0.2887, 0, 0], ["O", "4j", 0, 0.1869, 0.5]], "relaxed_in": "r²SCAN+U (U = 3 eV on W)", "starting_structure": "a calculated one from the Alexandria database"}, "ground_state": {"method": "r²SCAN+U", "program": "dft", "energy_above_hull_meV_per_atom": 76, "magnetic_order": "antiferromagnetic"}, "notes_on_the_results": {"notes": ["In the calculated order, spins are opposed in all of the W–W pairs at 3.12 Å. The real crystal's pattern can be another.", "It isn't an altermagnet, since a translation takes one spin's atoms to the other's, which makes the two spins' bands the same at every k-point. None of the orders that were searched is one.", "The remaining notes are on the crystal's structure and ground state.", "Two compounds that might be among its lowest competing phases, W₈O₂₁ (from the Materials Project, space group Pbam, with 116 atoms in its primitive cell) and W₂₅O₇₃ (from the Materials Project, space group P2/c, with 196 atoms in its primitive cell), went uncalculated, so the energy above the hull may be too low.", "The lowest calculated mixture of competing phases rests on the fitted energy of W, with which that metal's compounds are usually off by 0.1 eV for each of its atoms, and seldom by over 0.3. Alloys and other metal-rich compounds of W are left out in r²SCAN+U, and one of them might lower the mixture.", "A U works against bonds between atoms of Mo or W, and favours moments in their place: in our tests with r²SCAN, it removed the pairs of MoO₂'s measured structure, and took the real La₂Mo₂O₇ from 9 to 67 meV per atom above the hull. Here such atoms have moments and lie near enough to bond, so those moments, the structure and any gap may be false, and the crystal may seem more stable than it is."]}}